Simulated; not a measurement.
{"series": "A metal's adatom takes a ligand from the terrace and desorbs (the metal and its face: Ni on NiAl(110); the element that it takes: Br; its other ligands, which are O atoms: 0; the atoms of that element on the cell's terrace: 1)", "what_changes": "the atoms of that element that it already has", "about": "These values are gathered from the members' own records, and the series may have further members that aren't given here. A pair of members is compared in the methods that have both. The methods disagree on it if two put it in opposite orders, each by more than any stated margin, and it's otherwise too close to tell if one is within that margin. Signs are counted likewise. A percentage is null where the mean size is within the margin. Agreement between methods doesn't show that they're right.", "quantities": [{"quantity": "the barrier to the ligand's uptake, from the lowest earlier minimum, in eV", "methods_and_checks": ["Plane-wave PAW DFT on slabs in the DFT code, with no zero-point terms. A learned potential proposed the structures, r²SCAN+rVV10 converged them, and any other method is a single point on those. This sort of step hasn't been checked against measurements. In a related check of 14 measured bonds of H, O, Cl and I atoms to metals, r²SCAN+rVV10 overbound by a mean 12% (28% in the four with a halogen), where RPBE erred by 5%. RPBE has no dispersion term, so can put a state that dispersion binds, as it does a large adsorbed molecule, far too high. The methods' agreement is therefore also counted without it. Each member's path starts from just one arrangement. So a difference of several tenths of an eV, or as much as a barrier itself, may only reflect the side from which the ligand comes, or a missed path."], "members": [{"member": "0", "note": "Its own record lists a doubt.", "r²SCAN+rVV10": 0.08, "rev-vdW-DF2": 0.03, "RPBE": -0.02}, {"member": "1", "note": "Its own record lists a doubt. Its path ends 0.26 eV above the lowest adsorbed product found.", "r²SCAN+rVV10": 0.23, "rev-vdW-DF2": 0.14, "RPBE": 0.07}], "agreement": {"margin": 0.03, "all methods but RPBE": {"on_each_member's_sign": {"agree": 1, "disagree": 0, "too_close_to_tell": 1}, "on_each_pair's_order": {"agree": 1, "disagree": 0}}, "all methods": {"on_each_member's_sign": {"agree": 1, "disagree": 0, "too_close_to_tell": 1}, "on_each_pair's_order": {"agree": 1, "disagree": 0}}, "rev-vdW-DF2 against r²SCAN+rVV10": {"on_each_member's_sign": {"agree": 1, "disagree": 0, "too_close_to_tell": 1}, "on_each_pair's_order": {"agree": 1, "disagree": 0}, "mean_difference": -0.07, "mean_absolute_difference_as_percent_of_the_mean_size": 45.2, "mean_absolute_difference_in_changes_between_members_as_percent_of_their_mean_size": 26.7}, "RPBE against r²SCAN+rVV10": {"on_each_member's_sign": {"agree": 1, "disagree": 0, "too_close_to_tell": 1}, "on_each_pair's_order": {"agree": 1, "disagree": 0}, "mean_difference": -0.13, "mean_absolute_difference_as_percent_of_the_mean_size": 83.9, "mean_absolute_difference_in_changes_between_members_as_percent_of_their_mean_size": 40.0}}}, {"quantity": "the reaction energy of the ligand's uptake, to the lowest adsorbed product found, in eV", "methods_and_checks": ["Plane-wave PAW DFT on slabs in the DFT code, with no zero-point terms. A learned potential proposed the structures, r²SCAN+rVV10 converged them, and any other method is a single point on those. This sort of step hasn't been checked against measurements. In a related check of 14 measured bonds of H, O, Cl and I atoms to metals, r²SCAN+rVV10 overbound by a mean 12% (28% in the four with a halogen), where RPBE erred by 5%. RPBE has no dispersion term, so can put a state that dispersion binds, as it does a large adsorbed molecule, far too high. The methods' agreement is therefore also counted without it."], "members": [{"member": "0", "note": "Its own record lists a doubt.", "r²SCAN+rVV10": -0.34, "rev-vdW-DF2": -0.36, "RPBE": -0.49}, {"member": "1", "note": "Its own record lists a doubt.", "r²SCAN+rVV10": -0.16, "rev-vdW-DF2": -0.15, "RPBE": -0.19}], "agreement": {"margin": 0.03, "all methods but RPBE": {"on_each_member's_sign": {"agree": 2, "disagree": 0}, "on_each_pair's_order": {"agree": 1, "disagree": 0}}, "all methods": {"on_each_member's_sign": {"agree": 2, "disagree": 0}, "on_each_pair's_order": {"agree": 1, "disagree": 0}}, "rev-vdW-DF2 against r²SCAN+rVV10": {"on_each_member's_sign": {"agree": 2, "disagree": 0}, "on_each_pair's_order": {"agree": 1, "disagree": 0}, "mean_difference": -0.005, "mean_absolute_difference_as_percent_of_the_mean_size": 6.0, "mean_absolute_difference_in_changes_between_members_as_percent_of_their_mean_size": 16.7}, "RPBE against r²SCAN+rVV10": {"on_each_member's_sign": {"agree": 2, "disagree": 0}, "on_each_pair's_order": {"agree": 1, "disagree": 0}, "mean_difference": -0.09, "mean_absolute_difference_as_percent_of_the_mean_size": 36.0, "mean_absolute_difference_in_changes_between_members_as_percent_of_their_mean_size": 66.7}}}, {"quantity": "the desorption energy of the lowest adsorbed product found, in eV", "methods_and_checks": ["Plane-wave PAW DFT on slabs in the DFT code, with no zero-point terms. A learned potential proposed the structures, r²SCAN+rVV10 converged them, and any other method is a single point on those. This sort of step hasn't been checked against measurements. In a related check of 14 measured bonds of H, O, Cl and I atoms to metals, r²SCAN+rVV10 overbound by a mean 12% (28% in the four with a halogen), where RPBE erred by 5%. RPBE has no dispersion term, so can put a state that dispersion binds, as it does a large adsorbed molecule, far too high. The methods' agreement is therefore also counted without it."], "members": [{"member": "0", "note": "Its own record lists a doubt.", "r²SCAN+rVV10": 3.54, "rev-vdW-DF2": 3.62, "RPBE": 2.72}, {"member": "1", "note": "Its own record lists a doubt.", "r²SCAN+rVV10": 2.91, "rev-vdW-DF2": 3.13, "RPBE": 1.88}], "agreement": {"margin": 0.03, "all methods but RPBE": {"on_each_member's_sign": {"agree": 2, "disagree": 0}, "on_each_pair's_order": {"agree": 1, "disagree": 0}}, "all methods": {"on_each_member's_sign": {"agree": 2, "disagree": 0}, "on_each_pair's_order": {"agree": 1, "disagree": 0}}, "rev-vdW-DF2 against r²SCAN+rVV10": {"on_each_member's_sign": {"agree": 2, "disagree": 0}, "on_each_pair's_order": {"agree": 1, "disagree": 0}, "mean_difference": 0.15, "mean_absolute_difference_as_percent_of_the_mean_size": 4.7, "mean_absolute_difference_in_changes_between_members_as_percent_of_their_mean_size": 22.2}, "RPBE against r²SCAN+rVV10": {"on_each_member's_sign": {"agree": 2, "disagree": 0}, "on_each_pair's_order": {"agree": 1, "disagree": 0}, "mean_difference": -0.925, "mean_absolute_difference_as_percent_of_the_mean_size": 28.7, "mean_absolute_difference_in_changes_between_members_as_percent_of_their_mean_size": 33.3}}}, {"quantity": "the reaction energy, to the product in the gas, in eV", "methods_and_checks": ["Plane-wave PAW DFT on slabs in the DFT code, with no zero-point terms. A learned potential proposed the structures, r²SCAN+rVV10 converged them, and any other method is a single point on those. This sort of step hasn't been checked against measurements. In a related check of 14 measured bonds of H, O, Cl and I atoms to metals, r²SCAN+rVV10 overbound by a mean 12% (28% in the four with a halogen), where RPBE erred by 5%. RPBE has no dispersion term, so can put a state that dispersion binds, as it does a large adsorbed molecule, far too high. The methods' agreement is therefore also counted without it."], "members": [{"member": "0", "note": "Its own record lists a doubt.", "r²SCAN+rVV10": 3.2, "rev-vdW-DF2": 3.26, "RPBE": 2.23}, {"member": "1", "note": "Its own record lists a doubt.", "r²SCAN+rVV10": 2.76, "rev-vdW-DF2": 2.99, "RPBE": 1.69}], "agreement": {"margin": 0.03, "all methods but RPBE": {"on_each_member's_sign": {"agree": 2, "disagree": 0}, "on_each_pair's_order": {"agree": 1, "disagree": 0}}, "all methods": {"on_each_member's_sign": {"agree": 2, "disagree": 0}, "on_each_pair's_order": {"agree": 1, "disagree": 0}}, "rev-vdW-DF2 against r²SCAN+rVV10": {"on_each_member's_sign": {"agree": 2, "disagree": 0}, "on_each_pair's_order": {"agree": 1, "disagree": 0}, "mean_difference": 0.145, "mean_absolute_difference_as_percent_of_the_mean_size": 4.9, "mean_absolute_difference_in_changes_between_members_as_percent_of_their_mean_size": 38.6}, "RPBE against r²SCAN+rVV10": {"on_each_member's_sign": {"agree": 2, "disagree": 0}, "on_each_pair's_order": {"agree": 1, "disagree": 0}, "mean_difference": -1.02, "mean_absolute_difference_as_percent_of_the_mean_size": 34.2, "mean_absolute_difference_in_changes_between_members_as_percent_of_their_mean_size": 22.7}}}]}